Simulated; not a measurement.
{"material": "amorphous SiO₂/largely crystalline HfO₂ with an oxide layer of 75% Nb and 25% Sc", "family": "dipole layers between amorphous silica and largely crystalline hafnia", "design": {"dopant": "Sc", "codopant": "Nb", "share": 75}, "added_cations_1e14_per_cm2": {"Nb": 5.44, "Sc": 1.81}, "method": "Learned potentials made this structure. NEP89 quenched the two films, and PET-MAD relaxed them, and then, with every mass set to 25 u, melted the middle of the stack at 5000 K, held it at 3200 K for 4.5 ps, cooled it to 1400 K in 9 ps and then to 100 K, and relaxed it. r²SCAN at 500 eV (PAW, Γ point, dipole correction) then relaxed it for up to 12 steps, towards 0.12 eV/Å. Atoms tagged 0 stayed where the potentials put them, and those tagged 2 moved as one body. The undoped stacks' and crystalline oxides' values were calculated beforehand in the DFT code, with the same PAW files. A threshold shift is the vacuum step of a blank, which is the same stack with a layer of HfO₂, less this stack's.", "check_against_measurements": "This method missed its check: for six elements, differences between mean shifts were 0.32 V off, where 0.25 was allowed and predicting no change gives 0.44. That supports a large change's direction, and not its size. The other quantities are unchecked. No measured shift was compared for Nb. Measured with Sc alone, in other stacks: −0.05 V for a whole film of its oxide, with fixed charge taken out (Adachi et al., ECS Transactions 11(4), 157, 2007).", "limits": "There is no silicon channel, gate metal or fixed charge, and the layer was put at the interface by hand. The potentials have no explicit long-range electrostatics. PET-MAD's energies favour large dipoles more than r²SCAN's do, so it probably exaggerates differences between layers. The slab's free faces can set its gap. The melt's height is fixed by an assumed volume for each oxide, which the added thickness mostly repeats.", "note": "This is one small glass. Its step scatters from glass to glass by 0.6 to 1.2 V, depending on the layer, so only the mean of many is a prediction. A state's shares are as the DFT code divides it among the atoms, and another division would give other shares.", "zero_of_the_shifts": "The blank only adds HfO₂ to HfO₂, which should shift nothing, yet its vacuum step lies 0.26 ± 0.05 V from that of the stack with no layer, for an unknown cause. So the zero of these shifts is unsure by about that much, and those from the blank were mostly more negative than the measured ones. This layer's mean shift is negative from the blank and positive from the stack with no layer, so the calculation doesn't show which way it moves a threshold.", "threshold_shift_of_all_cells_V": {"mean": -0.205, "standard_error": 0.066, "cells": 126, "mean_from_the_stack_with_no_layer": 0.056}, "r2SCAN": {"vacuum_step_hafnia_less_silica_eV": -1.655, "slab_gap_eV": 3.034, "highest_filled_state_shares": {"O": 0.95, "Si": 0.01, "Hf": 0.01, "Nb": 0.02, "Sc": 0.01}, "lowest_empty_state_shares": {"O": 0.34, "Si": 0.0, "Hf": 0.04, "Nb": 0.62, "Sc": 0.0}, "threshold_shift_V": 0.161, "largest_force_left_eV_per_angstrom": 0.44, "dopants": {"Nb": {"effective_coordination_number": 5.04, "oxygen_bond_angstrom": 1.947, "share_of_its_oxygens_on_Si": 0.19, "share_of_its_oxygens_on_Hf": 0.59}, "Sc": {"effective_coordination_number": 4.67, "oxygen_bond_angstrom": 2.07, "share_of_its_oxygens_on_Si": 0.3, "share_of_its_oxygens_on_Hf": 0.4}}, "Si_O_Si_bridges": 43, "oxygens_on_one_Si": 10, "O_O_bonds": 0}, "HSE06_on_that_structure": {"vacuum_step_hafnia_less_silica_eV": -1.766, "slab_gap_eV": 4.094}, "structure_from_the_learned_potentials": {"cell_angstrom": [10.5, 10.5, 29.0], "elements": "O Si Si O O Si Si O O Si O O Si O O O O O Si O O O O O O O O O Si O O Si O O O Si Si O O O Si O O O Si O O Si O O Si Si Si O Si O O O O Si O O Si Si Si O Si Si O O O O Hf Hf O Hf Hf O O O Hf Hf O O O O O O O O O O Hf O O O Hf Hf Hf O O O O O O Hf O Hf O O O O O O O O O Hf Hf Hf O O O Hf O O O Hf O O Hf Hf Hf O O Hf O O Hf O O Hf O Hf Nb O O O O O Nb O O Nb O Nb O O O Nb Sc O O O Sc O O O Nb O", "tags": "10001011111010010011000010101010111011110000100001011100011010100010011012111211221212221212222112122111222112121122222121111112121121222211112211111111111111111111111111", "positions_angstrom": [[9.958, 10.45, 9.884], [2.773, 7.508, 5.981], [5.548, 6.995, 6.785], [3.584, 1.217, 7.726], [2.377, 1.281, 10.133], [3.217, 6.475, 8.492], [9.576, 3.734, 9.673], [2.216, 3.2, 11.895], [3.811, 9.819, 9.462], [4.33, 10.043, 12.722], [8.533, 2.578, 9.037], [2.497, 7.604, 7.581], [1.36, 2.173, 11.014], [8.548, 8.969, 5.823], [0.393, 4.509, 6.56], [9.723, 1.737, 16.589], [6.854, 7.806, 7.297], [10.115, 5.268, 8.923], [3.708, 0.94, 9.288], [4.925, 9.517, 14.156], [9.142, 8.653, 8.394], [6.147, 5.694, 6.024], [2.276, 0.732, 5.594], [8.913, 0.657, 7.36], [0.478, 3.025, 9.945], [10.33, 0.14, 5.216], [0.365, 1.25, 11.903], [8.212, 4.478, 7.267], [9.906, 10.48, 11.524], [4.796, 1.503, 5.444], [8.868, 4.171, 11.116], [2.027, 4.667, 6.514], [3.173, 7.158, 9.971], [8.354, 0.121, 11.975], [4.904, 2.003, 9.705], [0.05, 9.358, 8.814], [5.191, 3.602, 9.43], [3.643, 0.863, 13.386], [5.622, 10.409, 11.758], [1.868, 5.837, 15.276], [6.69, 4.342, 6.724], [7.545, 0.778, 5.1], [4.416, 7.71, 5.829], [2.776, 3.269, 6.104], [6.986, 0.644, 11.31], [5.593, 3.934, 7.866], [2.401, 5.958, 5.546], [9.656, 5.201, 7.375], [9.346, 6.672, 6.764], [6.993, 2.207, 11.75], [8.824, 0.057, 5.828], [3.488, 4.21, 11.768], [2.851, 8.736, 10.269], [3.288, 9.062, 11.847], [1.202, 10.078, 5.921], [2.55, 5.073, 8.002], [4.798, 6.534, 8.146], [1.273, 8.797, 9.796], [3.924, 4.325, 10.163], [6.364, 1.635, 5.857], [6.461, 4.22, 10.222], [6.475, 1.238, 7.439], [7.273, 3.762, 11.523], [3.366, 1.736, 6.211], [7.773, 1.135, 8.422], [0.888, 9.844, 7.512], [5.052, 6.857, 15.717], [8.456, 7.984, 7.089], [6.737, 3.186, 5.612], [2.913, 5.648, 12.226], [7.19, 0.385, 9.706], [1.851, 8.677, 5.328], [4.555, 2.966, 19.83], [4.582, 2.025, 23.474], [4.466, 4.228, 18.322], [7.956, 2.953, 19.81], [1.115, 8.24, 19.742], [2.831, 0.877, 23.898], [4.516, 9.546, 18.423], [8.233, 9.455, 17.967], [2.829, 9.942, 22.371], [6.335, 9.941, 22.369], [1.595, 9.242, 17.969], [4.582, 3.278, 21.892], [5.982, 0.278, 16.549], [6.334, 8.568, 23.839], [9.832, 8.567, 23.85], [8.093, 8.53, 21.888], [7.804, 1.435, 18.313], [2.83, 6.129, 23.9], [6.46, 9.653, 20.061], [4.582, 0.553, 22.084], [9.83, 4.687, 22.375], [8.082, 5.806, 22.08], [6.333, 0.876, 23.897], [4.526, 1.484, 18.315], [8.178, 8.231, 19.651], [4.582, 7.276, 23.471], [2.874, 5.514, 18.728], [1.074, 8.53, 21.888], [8.084, 3.28, 21.891], [9.914, 9.649, 20.021], [1.14, 1.204, 18.392], [6.226, 1.813, 20.039], [1.081, 0.557, 22.082], [2.828, 4.689, 22.378], [4.58, 5.803, 22.085], [1.038, 2.857, 19.815], [6.294, 4.388, 20.205], [6.333, 3.318, 23.846], [1.169, 4.22, 18.405], [8.084, 0.556, 22.079], [10.227, 7.933, 16.057], [9.894, 7.088, 19.843], [1.081, 3.278, 21.895], [2.828, 8.569, 23.839], [6.332, 6.128, 23.898], [8.084, 2.023, 23.473], [6.332, 4.69, 22.374], [6.319, 5.561, 18.416], [4.583, 8.528, 21.888], [2.832, 1.811, 19.991], [2.714, 9.712, 20.203], [5.687, 4.276, 14.443], [4.563, 6.671, 18.442], [1.224, 6.706, 18.081], [9.803, 4.361, 20.225], [8.083, 7.276, 23.47], [2.794, 7.099, 20.098], [9.828, 3.315, 23.849], [9.639, 0.556, 18.26], [1.705, 7.86, 16.427], [1.078, 7.276, 23.472], [8.121, 6.793, 18.001], [9.829, 6.124, 23.9], [9.832, 9.938, 22.373], [9.832, 0.872, 23.9], [1.079, 5.804, 22.084], [4.659, 8.13, 19.81], [5.717, 5.441, 16.363], [2.845, 4.346, 20.337], [9.838, 5.474, 18.471], [2.832, 3.318, 23.85], [1.081, 2.023, 23.477], [9.23, 3.368, 15.752], [10.353, 9.162, 12.341], [4.699, 3.803, 12.724], [9.725, 1.866, 19.83], [3.12, 0.398, 16.451], [4.948, 2.502, 15.149], [4.49, 0.69, 15.232], [1.602, 8.331, 14.348], [4.71, 6.147, 14.274], [2.1, 6.552, 13.667], [9.95, 3.669, 14.073], [9.938, 8.332, 14.056], [3.644, 7.501, 16.23], [7.473, 3.655, 15.315], [8.789, 9.518, 14.753], [2.869, 0.351, 18.534], [8.09, 8.207, 16.281], [6.24, 7.893, 15.997], [6.469, 7.104, 19.906], [8.641, 6.937, 14.162], [9.206, 5.253, 13.199], [8.028, 4.244, 18.293], [9.862, 4.91, 16.532], [0.364, 6.417, 12.976], [6.145, 0.399, 18.432], [7.192, 4.633, 12.883]]}, "structure_after_r2SCAN": {"cell_angstrom": [10.5, 10.5, 29.0], "elements": "O Si Si O O Si Si O O Si O O Si O O O O O Si O O O O O O O O O Si O O Si O O O Si Si O O O Si O O O Si O O Si O O Si Si Si O Si O O O O Si O O Si Si Si O Si Si O O O O Hf Hf O Hf Hf O O O Hf Hf O O O O O O O O O O Hf O O O Hf Hf Hf O O O O O O Hf O Hf O O O O O O O O O Hf Hf Hf O O O Hf O O O Hf O O Hf Hf Hf O O Hf O O Hf O O Hf O Hf Nb O O O O O Nb O O Nb O Nb O O O Nb Sc O O O Sc O O O Nb O", "tags": "10001011111010010011000010101010111011110000100001011100011010100010011012111211221212221212222112122111222112121122222121111112121121222211112211111111111111111111111111", "positions_angstrom": [[9.978, 10.479, 9.852], [2.773, 7.508, 5.981], [5.548, 6.995, 6.785], [3.584, 1.217, 7.726], [2.364, 1.238, 10.107], [3.217, 6.475, 8.492], [9.569, 3.723, 9.654], [2.188, 3.12, 11.892], [3.805, 9.789, 9.425], [4.338, 9.972, 12.63], [8.518, 2.576, 9.027], [2.497, 7.604, 7.581], [1.338, 2.116, 10.991], [8.548, 8.969, 5.823], [0.393, 4.509, 6.56], [9.673, 1.484, 16.343], [6.854, 7.806, 7.297], [10.115, 5.268, 8.923], [3.708, 0.913, 9.277], [4.874, 9.428, 14.071], [9.142, 8.653, 8.394], [6.147, 5.694, 6.024], [2.276, 0.732, 5.594], [8.913, 0.657, 7.36], [0.456, 2.99, 9.938], [10.33, 0.14, 5.216], [0.36, 1.2, 11.903], [8.212, 4.478, 7.267], [9.916, 10.441, 11.487], [4.796, 1.503, 5.444], [8.859, 4.173, 11.086], [2.027, 4.667, 6.514], [3.167, 7.13, 9.967], [8.37, 0.02, 11.958], [4.922, 1.949, 9.7], [0.05, 9.358, 8.814], [5.195, 3.555, 9.424], [3.597, 0.774, 13.274], [5.647, 10.364, 11.721], [2.039, 5.573, 15.161], [6.69, 4.342, 6.724], [7.545, 0.778, 5.1], [4.416, 7.71, 5.829], [2.776, 3.269, 6.104], [7.02, 0.589, 11.29], [5.593, 3.934, 7.866], [2.401, 5.958, 5.546], [9.656, 5.201, 7.375], [9.346, 6.672, 6.764], [7.051, 2.146, 11.736], [8.824, 0.057, 5.828], [3.44, 4.133, 11.702], [2.842, 8.706, 10.223], [3.295, 9.006, 11.788], [1.202, 10.078, 5.921], [2.55, 5.073, 8.002], [4.798, 6.534, 8.146], [1.269, 8.765, 9.764], [3.888, 4.245, 10.107], [6.364, 1.635, 5.857], [6.44, 4.168, 10.254], [6.475, 1.238, 7.439], [7.284, 3.718, 11.54], [3.366, 1.736, 6.211], [7.773, 1.135, 8.422], [0.888, 9.844, 7.512], [5.06, 6.823, 15.481], [8.456, 7.984, 7.089], [6.737, 3.186, 5.612], [2.854, 5.56, 12.139], [7.219, 0.346, 9.689], [1.851, 8.677, 5.328], [4.493, 2.884, 19.514], [4.541, 1.855, 23.177], [4.437, 4.138, 17.998], [7.957, 2.709, 19.516], [1.04, 8.083, 19.503], [2.79, 0.707, 23.601], [4.427, 9.452, 18.227], [8.513, 9.153, 17.631], [2.788, 9.772, 22.074], [6.293, 9.771, 22.072], [1.12, 9.362, 17.812], [4.54, 3.108, 21.595], [5.92, 0.166, 16.319], [6.293, 8.398, 23.542], [9.791, 8.397, 23.553], [8.052, 8.36, 21.591], [7.821, 1.073, 18.159], [2.788, 5.959, 23.602], [6.448, 9.463, 19.718], [4.541, 0.383, 21.786], [9.788, 4.517, 22.078], [8.04, 5.636, 21.782], [6.292, 0.706, 23.6], [4.389, 1.41, 17.976], [8.191, 8.066, 19.329], [4.54, 7.106, 23.174], [2.857, 5.455, 18.386], [1.032, 8.36, 21.591], [8.043, 3.11, 21.594], [9.838, 9.478, 19.876], [1.184, 1.318, 18.026], [6.124, 1.671, 19.706], [1.04, 0.387, 21.785], [2.787, 4.519, 22.08], [4.539, 5.633, 21.788], [1.004, 2.817, 19.501], [6.246, 4.221, 19.912], [6.292, 3.148, 23.548], [1.126, 4.213, 18.092], [8.042, 0.386, 21.782], [10.349, 7.626, 15.803], [9.879, 6.897, 19.524], [1.039, 3.108, 21.598], [2.786, 8.399, 23.542], [6.29, 5.958, 23.601], [8.042, 1.853, 23.176], [6.29, 4.52, 22.077], [6.315, 5.405, 18.152], [4.541, 8.358, 21.591], [2.791, 1.697, 19.791], [2.577, 9.609, 19.911], [5.649, 4.06, 14.343], [4.581, 6.581, 18.092], [1.31, 6.739, 17.786], [9.763, 4.196, 19.904], [8.042, 7.106, 23.173], [2.81, 6.994, 19.802], [9.786, 3.146, 23.552], [9.764, 0.312, 17.998], [1.698, 8.096, 16.282], [1.037, 7.107, 23.175], [8.083, 6.571, 17.71], [9.787, 5.954, 23.603], [9.791, 9.768, 22.076], [9.79, 0.702, 23.603], [1.038, 5.634, 21.787], [4.695, 7.961, 19.522], [5.685, 5.345, 16.046], [2.805, 4.247, 20.005], [9.777, 5.304, 18.115], [2.79, 3.148, 23.553], [1.039, 1.853, 23.18], [9.088, 3.067, 15.494], [10.441, 9.076, 12.147], [4.668, 3.697, 12.632], [9.765, 1.703, 19.536], [2.934, -0.037, 16.255], [4.697, 2.382, 15.084], [4.335, 0.558, 15.12], [1.707, 8.27, 14.2], [4.632, 6.166, 14.015], [2.527, 6.496, 13.766], [9.752, 3.366, 13.822], [10.15, 8.091, 13.778], [3.596, 7.439, 15.908], [7.268, 3.157, 15.211], [8.99, 9.302, 14.533], [2.769, 0.29, 18.354], [8.21, 7.991, 15.895], [6.271, 7.801, 15.796], [6.47, 6.914, 19.634], [8.679, 6.819, 13.928], [9.419, 5.18, 13.066], [7.986, 4.008, 18.016], [9.698, 4.684, 16.187], [0.536, 6.331, 13.043], [6.037, 0.29, 18.174], [7.198, 4.533, 12.924]]}, "run_times": ["melt and quench of 2 cells with the learned potential PET-MAD, 64 runs (170 atoms): 2,147 to 6,907 s each on 4 vCPUs (AMD EPYC, Intel Xeon).", "r²SCAN relaxation, 126 runs (170 atoms): 148 to 974 s each on 16 vCPUs (AMD EPYC, Intel Xeon).", "HSE06 single point, 4 runs (170 atoms): 543 to 800 s each on 16 vCPUs (AMD EPYC, Intel Xeon)."]}